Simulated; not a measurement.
{"material": "amorphous SiO₂/largely crystalline HfO₂ with an oxide layer of 50% Ca and 50% Sm", "family": "dipole layers between amorphous silica and largely crystalline hafnia", "design": {"dopant": "Sm", "codopant": "Ca", "share": 50}, "added_cations_1e14_per_cm2": {"Ca": 3.63, "Sm": 3.63}, "method": "Learned potentials made this structure. NEP89 quenched the two films, and PET-MAD relaxed them, and then, with every mass set to 25 u, melted the middle of the stack at 5000 K, held it at 3200 K for 4.5 ps, cooled it to 1400 K in 9 ps and then to 100 K, and relaxed it. r²SCAN in our DFT code at 500 eV (PAW, Γ point, dipole correction) then relaxed it for up to 12 steps, towards 0.12 eV/Å. Atoms tagged 0 stayed where the potentials put them, and those tagged 2 moved as one body. The undoped stacks' and crystalline oxides' values were calculated beforehand in our DFT code, with the same PAW files. A threshold shift is the vacuum step of a blank, which is the same stack with a layer of HfO₂, less this stack's. The learned potential is poor for open 4f shells, so it melted Y in place of Sm, and only the DFT relaxation tells the two apart. There Sm is trivalent, with its 4f electrons held in the core, so their levels are left out of the gap.", "check_against_measurements": "This method missed its check: for six elements, differences between mean shifts were 0.32 V off, where 0.25 was allowed and predicting no change gives 0.44. That supports a large change's direction, and not its size. The other quantities are unchecked. No measured shift was compared for Ca. No measured shift was compared for Sm.", "limits": "There is no silicon channel, gate metal or fixed charge, and the layer was put at the interface by hand. The potentials have no explicit long-range electrostatics. PET-MAD's energies favour large dipoles more than r²SCAN's do, so it probably exaggerates differences between layers. The slab's free faces can set its gap. The melt's height is fixed by an assumed volume for each oxide, which the added thickness mostly repeats.", "note": "This is one small glass. Its step scatters from glass to glass by 0.6 to 1.2 V, depending on the layer, so only the mean of many is a prediction. A state's shares are as our DFT code divides it among the atoms, and another division would give other shares.", "caution": "Some of these results are doubtful; see the notes after them.", "zero_of_the_shifts": "The blank only adds HfO₂ to HfO₂, which should shift nothing, yet its vacuum step lies 0.26 ± 0.05 V from that of the stack with no layer, for an unknown cause. So the zero of these shifts is unsure by about that much, and those from the blank were mostly more negative than the measured ones.", "threshold_shift_of_all_cells_V": {"mean": -0.645, "standard_error": 0.078, "cells": 128, "mean_from_the_stack_with_no_layer": -0.38}, "r2SCAN": {"vacuum_step_hafnia_less_silica_eV": -0.055, "slab_gap_eV": 4.102, "highest_filled_state_shares": {"O": 0.93, "Si": 0.01, "Hf": 0.01, "Sm": 0.02, "Ca": 0.02}, "lowest_empty_state_shares": {"O": 0.67, "Si": 0.32, "Hf": 0.0, "Sm": 0.01, "Ca": 0.01}, "threshold_shift_V": -1.362, "largest_force_left_eV_per_angstrom": 0.088, "dopants": {"Ca": {"effective_coordination_number": 5.23, "oxygen_bond_angstrom": 2.395, "share_of_its_oxygens_on_Si": 0.42, "share_of_its_oxygens_on_Hf": 0.58}, "Sm": {"effective_coordination_number": 6.42, "oxygen_bond_angstrom": 2.39, "share_of_its_oxygens_on_Si": 0.5, "share_of_its_oxygens_on_Hf": 0.45}}, "Si_O_Si_bridges": 44, "oxygens_on_one_Si": 8, "O_O_bonds": 0}, "structure_from_the_learned_potentials": {"cell_angstrom": [10.5, 10.5, 29.0], "elements": "O O O O O O Si O O O O O Si Si O O Si O O Si O O Si Si O O O Si O Si Si O O O O O Si O O O Si O O Si Si Si O Si Si Si Si Si O O Si Si O O O O O Si O O Si O O O O O O O Hf O Hf Hf O Hf Hf Hf O Hf O O O O O O O Hf Hf O Hf Hf O O O O Hf O O O Hf O O O O Hf O O O O O Hf O O O Hf Hf Hf O Hf O O O Hf Hf O O O O O O O O O O Hf Hf O O O Hf O Sm Ca O O Sm Ca Ca O O Sm O O O O Sm O O Ca", "tags": "110111010000111101000011111101010110011010100010111110011111100110000001211121212222122121212111212211212112111221112111122221221122122221211122111111111111111111", "positions_angstrom": [[10.167, 3.563, 10.514], [3.869, 0.76, 12.935], [5.738, 10.232, 6.371], [2.133, 7.058, 11.95], [3.444, 5.588, 13.649], [4.774, 1.288, 10.513], [6.43, 6.566, 7.6], [10.406, 5.86, 11.624], [1.25, 0.537, 7.484], [0.655, 1.933, 5.364], [3.642, 8.702, 6.81], [6.142, 5.999, 9.121], [6.834, 3.636, 13.032], [5.094, 6.792, 10.136], [10.076, 1.237, 9.126], [6.265, 10.286, 12.289], [0.728, 7.141, 8.001], [2.289, 1.897, 9.476], [9.621, 7.134, 5.454], [8.644, 1.46, 8.339], [10.139, 5.967, 7.758], [3.02, 0.403, 5.692], [4.781, 5.004, 14.532], [0.008, 1.986, 13.027], [9.965, 7.601, 14.156], [9.139, 1.79, 12.081], [10.189, 8.369, 11.572], [3.074, 5.713, 12.046], [0.461, 9.756, 5.259], [6.176, 8.631, 12.566], [0.999, 1.764, 8.521], [4.361, 5.711, 11.096], [2.16, 6.698, 7.348], [0.982, 7.297, 9.582], [7.79, 3.936, 11.733], [4.944, 6.432, 6.885], [1.363, 0.512, 5.868], [7.95, 2.371, 9.547], [7.721, 8.11, 12.823], [7.773, 0.113, 8.113], [3.456, 0.77, 9.715], [8.379, 9.39, 5.942], [0.247, 3.639, 13.069], [7.14, 9.61, 6.999], [4.124, 10.233, 6.749], [3.674, 7.267, 7.52], [5.972, 2.326, 12.573], [10.28, 2.947, 6.349], [0.695, 7.204, 11.149], [9.328, 8.47, 12.962], [2.416, 0.153, 12.391], [8.716, 2.881, 10.898], [2.128, 4.487, 11.512], [0.056, 8.493, 7.405], [9.87, 8.713, 5.952], [5.206, 1.032, 12.053], [1.305, 1.35, 12.321], [2.036, 9.612, 13.526], [5.98, 4.976, 13.374], [9.487, 10.003, 13.383], [10.204, 1.629, 14.554], [9.252, 5.818, 6.402], [8.962, 2.128, 6.887], [5.682, 7.925, 11.156], [0.511, 4.373, 11.635], [9.746, 4.379, 5.758], [3.961, 7.389, 9.115], [6.796, 8.162, 7.663], [7.65, 5.815, 6.807], [4.055, 0.388, 8.242], [0.745, 3.134, 7.664], [2.753, 10.232, 10.805], [5.125, 6.688, 22.211], [7.063, 4.267, 18.176], [5.011, 0.264, 18.298], [8.558, 5.822, 18.07], [5.124, 2.804, 23.684], [6.792, 8.288, 19.556], [3.374, 4.1, 23.314], [1.626, 0.33, 18.143], [1.625, 2.805, 23.687], [6.876, 9.352, 23.312], [10.375, 0.322, 21.926], [6.875, 2.851, 21.73], [8.233, 1.676, 16.37], [5.127, 8.057, 23.682], [5.124, 10.497, 23.736], [1.922, 8.103, 15.721], [3.373, 2.85, 21.729], [1.41, 5.665, 18.214], [3.375, 9.351, 23.312], [8.376, 9.592, 15.805], [6.872, 4.101, 23.314], [0.06, 2.85, 19.59], [5.099, 1.642, 20.096], [1.385, 4.709, 16.435], [3.375, 0.323, 21.922], [6.694, 1.515, 18.242], [8.623, 6.687, 22.212], [10.378, 8.101, 21.726], [5.037, 9.386, 19.854], [8.672, 2.099, 20.016], [10.375, 9.348, 23.313], [1.631, 1.607, 20.104], [3.376, 5.573, 21.925], [8.64, 5.598, 16.166], [5.148, 4.251, 19.949], [1.624, 6.687, 22.21], [3.315, 1.528, 18.219], [10.342, 7.022, 18.015], [10.328, 9.8, 17.703], [8.625, 8.056, 23.683], [8.624, 10.498, 23.741], [6.771, 2.892, 19.673], [1.828, 4.137, 19.458], [6.594, 9.474, 17.837], [10.376, 2.848, 21.732], [8.322, 0.03, 17.584], [10.298, 8.37, 19.54], [3.512, 3.01, 19.598], [1.594, 9.381, 19.622], [5.126, 1.438, 22.212], [3.376, 8.1, 21.727], [1.624, 5.246, 23.737], [5.124, 5.247, 23.739], [5.153, 5.546, 18.293], [1.625, 1.437, 22.214], [8.626, 2.806, 23.687], [6.771, 6.903, 17.968], [9.952, 4.464, 18.555], [8.621, 5.247, 23.74], [6.873, 5.573, 21.924], [1.555, 6.91, 20.052], [6.878, 8.102, 21.726], [1.624, 8.055, 23.681], [6.877, 0.325, 21.924], [1.626, 10.496, 23.74], [3.33, 8.152, 19.53], [10.374, 4.101, 23.316], [3.318, 6.513, 18.17], [5.129, 6.883, 19.998], [8.569, 6.923, 20.017], [8.627, 1.438, 22.215], [10.372, 5.573, 21.926], [3.548, 9.486, 15.374], [7.202, 7.298, 15.422], [4.277, 3.789, 17.69], [5.384, 8.426, 13.948], [0.311, 9.534, 15.308], [2.813, 2.693, 16.223], [1.246, 6.318, 14.762], [5.052, 0.806, 16.222], [4.488, 3.478, 14.935], [6.168, 2.756, 16.352], [3.469, 9.402, 17.815], [5.287, 5.835, 15.826], [0.37, 1.964, 17.831], [8.54, 9.468, 19.51], [8.054, 0.791, 14.347], [7.522, 3.095, 14.39], [1.966, 0.416, 16.106], [9.788, 3.394, 16.154]]}, "structure_after_r2SCAN": {"cell_angstrom": [10.5, 10.5, 29.0], "elements": "O O O O O O Si O O O O O Si Si O O Si O O Si O O Si Si O O O Si O Si Si O O O O O Si O O O Si O O Si Si Si O Si Si Si Si Si O O Si Si O O O O O Si O O Si O O O O O O O Hf O Hf Hf O Hf Hf Hf O Hf O O O O O O O Hf Hf O Hf Hf O O O O Hf O O O Hf O O O O Hf O O O O O Hf O O O Hf Hf Hf O Hf O O O Hf Hf O O O O O O O O O O Hf Hf O O O Hf O Sm Ca O O Sm Ca Ca O O Sm O O O O Sm O O Ca", "tags": "110111010000111101000011111101010110011010100010111110011111100110000001211121212222122121212111212211212112111221112111122221221122122221211122111111111111111111", "positions_angstrom": [[10.102, 3.632, 10.398], [3.795, 0.815, 12.86], [5.738, 10.232, 6.371], [2.102, 7.09, 11.881], [3.341, 5.598, 13.544], [4.754, 1.392, 10.486], [6.43, 6.566, 7.6], [10.378, 5.883, 11.578], [1.25, 0.537, 7.484], [0.655, 1.933, 5.364], [3.642, 8.702, 6.81], [6.142, 5.999, 9.121], [6.818, 3.684, 12.944], [5.076, 6.769, 10.111], [10.074, 1.238, 9.124], [6.163, 10.273, 12.213], [0.728, 7.141, 8.001], [2.294, 1.934, 9.448], [9.621, 7.134, 5.454], [8.644, 1.46, 8.339], [10.139, 5.967, 7.758], [3.02, 0.403, 5.692], [4.652, 4.959, 14.381], [-0.044, 1.983, 12.903], [9.871, 7.576, 13.933], [9.086, 1.838, 11.952], [10.109, 8.383, 11.392], [3.014, 5.731, 11.946], [0.461, 9.756, 5.259], [6.11, 8.621, 12.459], [0.999, 1.764, 8.521], [4.338, 5.689, 11.05], [2.16, 6.698, 7.348], [1.017, 7.293, 9.553], [7.701, 3.989, 11.6], [4.944, 6.432, 6.885], [1.363, 0.512, 5.868], [7.912, 2.409, 9.463], [7.649, 8.11, 12.645], [7.773, 0.113, 8.113], [3.462, 0.814, 9.688], [8.379, 9.39, 5.942], [0.223, 3.632, 12.944], [7.14, 9.61, 6.999], [4.124, 10.233, 6.749], [3.674, 7.267, 7.52], [6.041, 2.259, 12.604], [10.28, 2.947, 6.349], [0.662, 7.228, 11.102], [9.242, 8.48, 12.776], [2.368, 0.168, 12.289], [8.664, 2.946, 10.805], [2.079, 4.523, 11.362], [0.056, 8.493, 7.405], [9.87, 8.713, 5.952], [5.157, 1.063, 12.018], [1.246, 1.349, 12.173], [1.97, 9.585, 13.359], [5.87, 4.962, 13.24], [9.396, 10.013, 13.182], [10.141, 1.605, 14.41], [9.252, 5.818, 6.402], [8.962, 2.128, 6.887], [5.621, 7.954, 11.055], [0.472, 4.395, 11.53], [9.746, 4.379, 5.758], [3.961, 7.389, 9.115], [6.796, 8.162, 7.663], [7.65, 5.815, 6.807], [4.055, 0.388, 8.242], [0.745, 3.134, 7.664], [2.766, 10.242, 10.723], [4.98, 6.644, 21.979], [6.953, 4.23, 17.981], [4.881, 0.226, 18.123], [8.435, 5.799, 17.869], [4.98, 2.76, 23.453], [6.648, 8.242, 19.347], [3.23, 4.056, 23.083], [1.5, 0.312, 17.986], [1.48, 2.761, 23.455], [6.731, 9.307, 23.08], [10.23, 0.278, 21.694], [6.73, 2.807, 21.498], [8.136, 1.624, 16.198], [4.982, 8.012, 23.45], [4.98, 10.453, 23.505], [1.793, 7.987, 15.578], [3.228, 2.806, 21.498], [1.273, 5.633, 17.989], [3.23, 9.307, 23.08], [8.222, 9.525, 15.636], [6.728, 4.056, 23.082], [-0.072, 2.822, 19.356], [4.958, 1.611, 19.871], [1.252, 4.663, 16.226], [3.23, 0.279, 21.691], [6.582, 1.446, 18.066], [8.478, 6.643, 21.98], [10.234, 8.057, 21.494], [4.904, 9.352, 19.672], [8.542, 2.063, 19.78], [10.23, 9.304, 23.082], [1.486, 1.561, 19.871], [3.231, 5.529, 21.693], [8.54, 5.611, 15.96], [5.01, 4.219, 19.734], [1.48, 6.643, 21.978], [3.195, 1.495, 18.007], [10.21, 6.999, 17.793], [10.189, 9.788, 17.565], [8.48, 8.012, 23.451], [8.48, 10.453, 23.51], [6.645, 2.85, 19.462], [1.694, 4.096, 19.223], [6.436, 9.42, 17.632], [10.231, 2.804, 21.5], [8.165, -0.018, 17.406], [10.168, 8.338, 19.326], [3.383, 2.985, 19.376], [1.467, 9.338, 19.434], [4.981, 1.393, 21.98], [3.231, 8.056, 21.496], [1.48, 5.202, 23.506], [4.98, 5.203, 23.507], [5.024, 5.517, 18.082], [1.48, 1.393, 21.982], [8.481, 2.762, 23.455], [6.641, 6.864, 17.746], [9.821, 4.429, 18.322], [8.476, 5.202, 23.509], [6.729, 5.529, 21.693], [1.408, 6.866, 19.815], [6.734, 8.057, 21.495], [1.48, 8.011, 23.449], [6.732, 0.281, 21.692], [1.481, 10.452, 23.508], [3.192, 8.103, 19.322], [10.229, 4.057, 23.084], [3.188, 6.467, 17.958], [4.994, 6.842, 19.772], [8.432, 6.874, 19.79], [8.482, 1.394, 21.983], [10.228, 5.529, 21.695], [3.498, 9.385, 15.233], [7.104, 7.28, 15.28], [4.15, 3.744, 17.477], [5.33, 8.349, 13.822], [0.188, 9.511, 15.178], [2.64, 2.644, 16.017], [1.068, 6.249, 14.593], [4.962, 0.755, 16.033], [4.316, 3.428, 14.694], [6.04, 2.783, 16.176], [3.342, 9.359, 17.648], [5.189, 5.729, 15.697], [0.253, 1.944, 17.607], [8.384, 9.419, 19.312], [7.863, 0.781, 14.137], [7.585, 3.231, 14.277], [1.872, 0.38, 15.952], [9.636, 3.381, 15.952]]}, "notes_on_the_results": {"known_limit": "Where our DFT code holds a lanthanide's 4f shell in the core, it uses pslibrary's PAW files with an added f projector. That projector was set by agreement with VASP, so a repeat in VASP isn't wholly independent. "}, "run_times": ["melt and quench of 2 cells with the learned potential PET-MAD, 64 runs (162 atoms): 2,143 to 5,808 s each on 4 vCPUs (AMD EPYC, Intel Xeon).", "r²SCAN relaxation in our DFT code, 128 runs (162 atoms): 126 to 911 s each on 16 vCPUs (AMD EPYC, Intel Xeon).", "HSE06 single point in our DFT code, 4 runs (162 atoms): 661 to 1,191 s each on 16 vCPUs (AMD EPYC, Intel Xeon)."]}